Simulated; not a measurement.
{"material": "amorphous SiO₂/largely crystalline HfO₂ with an oxide layer of 75% Ba and 25% Lu", "family": "dipole layers between amorphous silica and largely crystalline hafnia", "design": {"dopant": "Ba", "codopant": "Lu", "share": 25}, "added_cations_1e14_per_cm2": {"Ba": 5.44, "Lu": 1.81}, "method": "Learned potentials made this structure. NEP89 quenched the two films, and PET-MAD relaxed them, and then, with every mass set to 25 u, melted the middle of the stack at 5000 K, held it at 3200 K for 4.5 ps, cooled it to 1400 K in 9 ps and then to 100 K, and relaxed it. r²SCAN at 500 eV (PAW, Γ point, dipole correction) then relaxed it for up to 12 steps, towards 0.12 eV/Å. Atoms tagged 0 stayed where the potentials put them, and those tagged 2 moved as one body. The undoped stacks' and crystalline oxides' values were calculated beforehand in the DFT code, with the same PAW files. A threshold shift is the vacuum step of a blank, which is the same stack with a layer of HfO₂, less this stack's.", "check_against_measurements": "This method missed its check: for six elements, differences between mean shifts were 0.32 V off, where 0.25 was allowed and predicting no change gives 0.44. That supports a large change's direction, and not its size. The other quantities are unchecked. No measured shift was compared for Ba. No measured shift was compared for Lu.", "limits": "There is no silicon channel, gate metal or fixed charge, and the layer was put at the interface by hand. The potentials have no explicit long-range electrostatics. PET-MAD's energies favour large dipoles more than r²SCAN's do, so it probably exaggerates differences between layers. The slab's free faces can set its gap. The melt's height is fixed by an assumed volume for each oxide, which the added thickness mostly repeats.", "note": "This is one small glass. Its step scatters from glass to glass by 0.6 to 1.2 V, depending on the layer, so only the mean of many is a prediction. A state's shares are as the DFT code divides it among the atoms, and another division would give other shares.", "zero_of_the_shifts": "The blank only adds HfO₂ to HfO₂, which should shift nothing, yet its vacuum step lies 0.26 ± 0.05 V from that of the stack with no layer, for an unknown cause. So the zero of these shifts is unsure by about that much, and those from the blank were mostly more negative than the measured ones.", "threshold_shift_of_all_cells_V": {"mean": -1.091, "standard_error": 0.083, "cells": 128, "mean_from_the_stack_with_no_layer": -0.827}, "r2SCAN": {"vacuum_step_hafnia_less_silica_eV": -0.252, "slab_gap_eV": 4.012, "highest_filled_state_shares": {"O": 0.92, "Si": 0.0, "Hf": 0.04, "Ba": 0.04, "Lu": 0.0}, "lowest_empty_state_shares": {"O": 0.59, "Si": 0.05, "Hf": 0.19, "Ba": 0.16, "Lu": 0.01}, "threshold_shift_V": -1.038, "largest_force_left_eV_per_angstrom": 0.7, "dopants": {"Ba": {"effective_coordination_number": 5.15, "oxygen_bond_angstrom": 2.706, "share_of_its_oxygens_on_Si": 0.53, "share_of_its_oxygens_on_Hf": 0.63}, "Lu": {"effective_coordination_number": 5.3, "oxygen_bond_angstrom": 2.202, "share_of_its_oxygens_on_Si": 0.45, "share_of_its_oxygens_on_Hf": 0.64}}, "Si_O_Si_bridges": 43, "oxygens_on_one_Si": 11, "O_O_bonds": 0}, "structure_from_the_learned_potentials": {"cell_angstrom": [10.5, 10.5, 30.0], "elements": "O Si O Si O O O Si Si Si Si O O O O O O O Si O O O O O O O O Si Si O O O Si Si Si Si O O O O O Si O Si Si O O Si O O O Si Si Si O O Si O O O O O O O O O O Si Si O O Si O O O Hf Hf O O O O Hf Hf O O Hf O O O Hf Hf O Hf O O O O O O Hf Hf Hf O Hf Hf O O O O O O O O O Hf Hf Hf O O O O Hf Hf O O O Hf O O Hf O Hf Hf O Hf O O O O Hf O O O O Ba Lu O Ba Lu O O Ba Ba Ba O O O O Ba O O", "tags": "00011100100010000111001100100010110000110000111000011111110011111011111012211122112222122111112111222211121111111112222122222211112121212212222211111111111111111", "positions_angstrom": [[5.39, 8.342, 6.019], [2.246, 3.444, 6.102], [2.34, 6.485, 8.086], [6.152, 0.51, 13.281], [9.03, 5.33, 10.763], [7.002, 9.562, 13.284], [1.194, 2.421, 5.385], [0.856, 8.887, 6.601], [7.814, 4.448, 10.219], [4.861, 2.137, 6.717], [2.404, 6.354, 6.457], [0.125, 1.775, 7.71], [9.343, 9.639, 10.925], [1.341, 10.381, 6.163], [5.27, 7.155, 8.334], [6.27, 3.005, 6.729], [5.158, 4.375, 8.577], [3.254, 3.593, 10.361], [2.203, 2.648, 11.361], [5.116, 5.604, 13.111], [3.773, 2.955, 5.81], [7.704, 4.504, 8.613], [0.404, 7.852, 12.787], [3.394, 6.258, 15.022], [3.962, 6.274, 6.089], [1.108, 8.76, 8.198], [2.045, 7.968, 10.55], [6.443, 4.4, 7.582], [5.823, 9.786, 6.632], [7.312, 9.922, 6.043], [7.213, 0.399, 10.193], [1.628, 7.661, 5.862], [6.576, 5.851, 12.437], [6.973, 1.801, 10.907], [0.986, 2.712, 8.69], [5.941, 8.342, 9.19], [6.418, 5.698, 6.59], [5.719, 9.681, 8.261], [3.117, 1.578, 12.098], [5.166, 10.321, 12.152], [4.353, 1.982, 8.268], [0.433, 1.247, 6.206], [5.031, 0.62, 6.159], [8.786, 10.09, 6.596], [1.465, 7.083, 11.903], [5.21, 8.446, 10.635], [2.808, 6.664, 12.609], [1.553, 7.498, 9.1], [9.752, 8.802, 6.333], [9.444, 0.815, 5.744], [1.853, 4.984, 5.767], [4.024, 6.698, 13.629], [10.491, 5.339, 10.092], [5.774, 8.712, 12.282], [5.505, 1.01, 14.618], [1.124, 3.26, 12.338], [9.274, 10.222, 15.752], [5.573, 2.418, 10.418], [0.121, 3.906, 9.337], [8.699, 10.322, 8.211], [7.539, 8.348, 9.434], [6.544, 5.027, 11.028], [6.866, 7.432, 12.189], [0.135, 6.661, 9.18], [1.522, 1.863, 9.971], [2.088, 3.343, 7.701], [1.01, 5.658, 11.281], [8.335, 9.783, 9.711], [4.512, 3.17, 9.449], [8.13, 2.904, 10.637], [9.423, 8.668, 15.246], [5.295, 6.881, 6.732], [8.437, 6.134, 19.968], [7.932, 0.45, 24.611], [7.604, 9.2, 22.798], [5.061, 5.475, 20.461], [7.637, 0.147, 18.848], [0.668, 7.482, 20.856], [10.373, 0.455, 24.56], [5.076, 9.207, 22.602], [3.164, 5.842, 19.997], [7.366, 5.872, 15.522], [1.242, 3.95, 23.086], [2.681, 3.949, 24.613], [5.122, 7.455, 24.56], [9.078, 5.7, 24.186], [5.717, 5.98, 18.606], [7.932, 3.95, 24.615], [2.355, 2.2, 22.799], [0.069, 2.227, 20.475], [7.306, 7.363, 18.956], [7.671, 5.36, 13.501], [4.46, 5.938, 16.772], [6.062, 7.407, 20.855], [2.682, 0.449, 24.613], [4.231, 3.598, 19.706], [6.334, 3.958, 20.998], [1.01, 0.422, 21.022], [7.604, 2.202, 22.799], [3.827, 5.7, 24.188], [3.828, 9.199, 24.186], [6.492, 3.952, 23.088], [1.218, 2.22, 18.765], [10.204, 5.502, 20.454], [10.347, 9.364, 20.437], [2.354, 9.2, 22.798], [3.001, 0.72, 16.669], [0.104, 0.316, 16.499], [1.042, 9.198, 18.766], [6.027, 4.596, 16.138], [9.394, 0.76, 19.628], [0.789, 5.797, 18.751], [7.016, 1.684, 12.533], [8.105, 6.75, 17.257], [5.342, 2.1, 20.374], [1.241, 0.45, 23.087], [9.078, 2.201, 24.188], [10.373, 3.956, 24.557], [10.327, 2.207, 22.602], [4.078, 0.618, 20.001], [7.933, 7.45, 24.612], [1.242, 7.45, 23.085], [9.077, 9.2, 24.187], [2.682, 7.449, 24.611], [10.326, 9.21, 22.601], [10.326, 5.709, 22.601], [4.995, 9.39, 20.486], [8.579, 8.872, 19.614], [6.534, 0.358, 20.956], [2.206, 7.426, 19.213], [2.354, 5.699, 22.798], [1.514, 0.483, 17.811], [6.492, 7.45, 23.087], [3.323, 8.472, 20.367], [6.491, 0.45, 23.086], [9.319, 3.682, 20.059], [7.605, 5.7, 22.8], [10.373, 7.455, 24.557], [3.149, 4.407, 16.993], [3.827, 2.199, 24.188], [5.077, 2.206, 22.604], [5.122, 3.954, 24.559], [5.123, 0.452, 24.559], [5.076, 5.709, 22.603], [9.404, 3.174, 13.588], [9.214, 9.176, 13.036], [9.106, 4.778, 15.7], [7.778, 3.959, 18.124], [2.37, 4.089, 18.912], [5.822, 7.182, 15.816], [3.226, 7.438, 17.516], [3.408, 10.428, 10.277], [0.35, 6.601, 16.115], [5.022, 9.559, 16.268], [1.174, 3.955, 20.963], [9.168, 0.491, 14.298], [8.059, 10.439, 16.872], [6.116, 9.189, 18.731], [3.585, 2.716, 14.874], [4.674, 8.183, 13.403], [6.552, 1.814, 18.767]]}, "structure_after_r2SCAN": {"cell_angstrom": [10.5, 10.5, 30.0], "elements": "O Si O Si O O O Si Si Si Si O O O O O O O Si O O O O O O O O Si Si O O O Si Si Si Si O O O O O Si O Si Si O O Si O O O Si Si Si O O Si O O O O O O O O O O Si Si O O Si O O O Hf Hf O O O O Hf Hf O O Hf O O O Hf Hf O Hf O O O O O O Hf Hf Hf O Hf Hf O O O O O O O O O Hf Hf Hf O O O O Hf Hf O O O Hf O O Hf O Hf Hf O Hf O O O O Hf O O O O Ba Lu O Ba Lu O O Ba Ba Ba O O O O Ba O O", "tags": "00011100100010000111001100100010110000110000111000011111110011111011111012211122112222122111112111222211121111111112222122222211112121212212222211111111111111111", "positions_angstrom": [[5.39, 8.342, 6.019], [2.246, 3.444, 6.102], [2.34, 6.485, 8.086], [6.265, 0.392, 13.299], [9.118, 5.276, 10.778], [7.121, 9.475, 13.165], [1.194, 2.421, 5.385], [0.856, 8.887, 6.601], [7.91, 4.388, 10.204], [4.861, 2.137, 6.717], [2.404, 6.354, 6.457], [0.125, 1.775, 7.71], [9.453, 9.487, 10.808], [1.341, 10.381, 6.163], [5.27, 7.155, 8.334], [6.27, 3.005, 6.729], [5.158, 4.375, 8.577], [3.318, 3.551, 10.387], [2.24, 2.62, 11.337], [5.338, 5.469, 13.081], [3.773, 2.955, 5.81], [7.704, 4.504, 8.613], [0.592, 7.705, 12.635], [3.806, 6.018, 15.114], [3.962, 6.274, 6.089], [1.108, 8.76, 8.198], [2.232, 7.867, 10.51], [6.443, 4.4, 7.582], [5.823, 9.786, 6.632], [7.312, 9.922, 6.043], [7.27, 0.31, 10.246], [1.628, 7.661, 5.862], [6.782, 5.761, 12.425], [7.02, 1.741, 10.902], [0.986, 2.712, 8.69], [5.941, 8.342, 9.19], [6.418, 5.698, 6.59], [5.719, 9.681, 8.261], [3.107, 1.529, 12.114], [5.16, 10.229, 12.269], [4.353, 1.982, 8.268], [0.433, 1.247, 6.206], [5.031, 0.62, 6.159], [8.786, 10.09, 6.596], [1.711, 6.932, 11.852], [5.274, 8.426, 10.659], [2.95, 6.487, 12.724], [1.553, 7.498, 9.1], [9.752, 8.802, 6.333], [9.444, 0.815, 5.744], [1.853, 4.984, 5.767], [4.246, 6.504, 13.673], [10.568, 5.327, 10.1], [5.855, 8.623, 12.295], [5.777, 0.796, 14.724], [1.112, 3.223, 12.247], [9.57, 9.422, 15.578], [5.628, 2.351, 10.384], [0.121, 3.906, 9.337], [8.699, 10.322, 8.211], [7.544, 8.312, 9.37], [6.648, 4.945, 11.013], [6.999, 7.36, 12.135], [0.134, 6.689, 9.232], [1.572, 1.849, 9.936], [2.088, 3.343, 7.701], [1.251, 5.548, 11.15], [8.372, 9.713, 9.683], [4.558, 3.146, 9.454], [8.19, 2.823, 10.588], [9.359, 7.902, 14.969], [5.295, 6.881, 6.732], [9.344, 5.424, 19.818], [8.825, -0.313, 24.492], [8.497, 8.437, 22.679], [5.902, 4.732, 20.34], [8.457, -0.536, 18.81], [1.547, 6.716, 20.758], [11.266, -0.308, 24.441], [5.968, 8.443, 22.482], [4.001, 5.057, 19.903], [8.182, 5.83, 15.398], [2.135, 3.187, 22.967], [3.574, 3.185, 24.494], [6.015, 6.691, 24.441], [9.971, 4.937, 24.067], [6.559, 5.311, 18.512], [8.825, 3.187, 24.496], [3.248, 1.437, 22.68], [0.916, 1.494, 20.29], [8.118, 6.704, 18.971], [7.992, 5.289, 13.352], [5.286, 5.407, 16.595], [6.93, 6.649, 20.786], [3.575, -0.314, 24.494], [5.113, 2.852, 19.529], [7.198, 3.232, 20.882], [1.81, -0.33, 20.881], [8.497, 1.438, 22.68], [4.72, 4.936, 24.068], [4.72, 8.435, 24.067], [7.385, 3.188, 22.969], [1.963, 1.527, 18.518], [11.075, 4.732, 20.322], [11.21, 8.566, 20.35], [3.247, 8.437, 22.679], [3.246, -0.08, 16.433], [0.519, -0.93, 16.3], [1.834, 8.368, 18.616], [6.965, 4.343, 16.017], [10.38, -0.018, 19.217], [1.652, 5.062, 18.614], [7.038, 1.619, 12.527], [8.938, 6.344, 17.224], [6.234, 1.406, 20.274], [2.134, -0.313, 22.968], [9.971, 1.437, 24.069], [11.266, 3.192, 24.438], [11.22, 1.444, 22.483], [4.979, -0.101, 19.936], [8.826, 6.687, 24.493], [2.135, 6.687, 22.966], [9.97, 8.437, 24.068], [3.575, 6.685, 24.492], [11.219, 8.446, 22.482], [11.218, 4.946, 22.482], [5.818, 8.674, 20.408], [9.393, 8.209, 19.627], [7.45, -0.36, 20.828], [3.099, 6.677, 19.151], [3.247, 4.935, 22.679], [1.822, -0.328, 17.641], [7.384, 6.687, 22.968], [4.172, 7.712, 20.347], [7.384, -0.314, 22.967], [10.153, 2.935, 19.898], [8.498, 4.936, 22.681], [11.266, 6.692, 24.438], [4.013, 3.814, 16.81], [4.72, 1.436, 24.069], [5.97, 1.442, 22.485], [6.015, 3.191, 24.44], [6.016, -0.312, 24.44], [5.968, 4.945, 22.484], [9.47, 2.976, 13.476], [9.231, 8.699, 12.824], [9.849, 4.592, 15.363], [8.558, 3.406, 17.881], [3.234, 3.342, 18.717], [6.425, 6.846, 15.654], [4.232, 6.881, 17.577], [3.438, 10.384, 10.337], [1.082, 6.288, 16.099], [5.577, 9.139, 16.382], [2.045, 3.164, 20.805], [9.536, -0.175, 14.221], [8.514, 9.793, 16.77], [6.942, 8.492, 18.686], [3.59, 2.023, 14.88], [4.834, 8.017, 13.437], [7.482, 1.188, 18.699]]}, "run_times": ["melt and quench of 2 cells with the learned potential PET-MAD, 64 runs (161 atoms): 1,954 to 5,116 s each on 4 vCPUs (AMD EPYC, Intel Xeon).", "r²SCAN relaxation, 128 runs (161 atoms): 110 to 1,022 s each on 16 vCPUs (AMD EPYC, Intel Xeon).", "HSE06 single point, 4 runs (161 atoms): 421 to 685 s each on 16 vCPUs (AMD EPYC, Intel Xeon)."]}